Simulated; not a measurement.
{"formula": "Sr2MgWN4", "space_group": "Pmmn", "property": "second-order optical susceptibility", "method": {"name": "the symmetry of the structure as r²SCAN relaxed it, within 0.03 Å", "program": "dft", "known_error": "It is exact for that structure, but the relaxation can lose a weak distortion, and can't find one that the starting structure's symmetry forbids."}, "notes": ["The values leave out spin–orbit coupling.", "The remaining notes are on the crystal's structure and ground state.", "The gap in r²SCAN is typically 20 to 30% too narrow, by our tests."], "values": {"powder_d_pm_per_V": 0.0, "largest_d_with_pump_and_harmonic_polarised_alike_pm_per_V": 0.0}, "structure": {"origin_choice": 2, "cell": {"a": 5.935, "b": 7.112, "c": 6.16}, "sites": [["Sr", "4e", 0.25, 0.0019, 0.238], ["Mg", "2a", 0.25, 0.25, 0.7872], ["W", "2b", 0.25, 0.75, 0.7982], ["N", "4e", 0.25, 0.5219, 0.6443], ["N", "4f", 0.5047, 0.25, 0.0143]], "relaxed_in": "r²SCAN", "starting_structure": "a calculated one from the Alexandria database"}, "ground_state": {"method": "r²SCAN", "program": "dft", "energy_above_hull_meV_per_atom": 40, "magnetic_order": "none"}, "notes_on_the_results": {"notes": ["It is zero, since the crystal has an inversion centre.", "The remaining notes are on the crystal's structure and ground state.", "The crystal's relaxation began in space group Pmn2_1 with 16 atoms in the primitive cell, and ended within 0.03 Å of the higher symmetry of space group Pmmn."]}}